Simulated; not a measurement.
{"formula": "InSbO4", "space_group": "P2_1/c", "property": "point defect", "of": {"defect": "Sb vacancy"}, "method": {"name": "r²SCAN supercell at one k-point, searched from several starting structures in PBEsol, corrected for its size, and set against HSE06's band edges", "program": "VASP 6.6.1, with our DFT code for the band edges and the permittivity, and pydefect 0.10.1 for the correction"}, "notes": ["Charges from +3 to −5 were calculated, in a supercell of 72 atoms whose images lie 9.6 Å apart. There, at one mean-value k-point, away from Γ, VASP relaxed 78 defect structures with PBEsol, and then, with r²SCAN, the best at each charge that the defect held. A relaxation stops, often at its first step in the second functional, once it is predicted to gain under 4 meV more in the first or 8 meV in the second, and that gain is counted. One that runs out of steps may have up to 50 meV left. The size correction (after Kumagai and Oba) uses a static permittivity of 9.8 to 13.0 by axis.", "Each charge's spin was chosen at a k-point that splits degenerate levels, and in PBEsol unless another came close there, so a higher one may be the true one. Only the nearest neighbours are listed, so longer bonds may be left out.", "The remaining notes are on the crystal's structure and ground state.", "The gap of an oxide of Zn, Cd, In or tetravalent Sn in r²SCAN is often half the real one."], "caution": "Some of these results are doubtful; see the notes after them.", "values": {"stable_charges": null, "transition_levels": null, "formation_energy_with_fermi_level_at_valence_band_top_eV": null, "formation_energy_with_fermi_level_in_mid_gap_eV": null}, "structure": {"cell": {"a": 5.754, "b": 4.802, "c": 5.691, "beta": 111.22}, "sites": [["In", "2a", 0, 0, 0], ["Sb", "2d", 0.5, 0, 0.5], ["O", "4e", 0.1712, 0.1714, 0.3686], ["O", "4e", 0.3631, 0.7141, 0.6737]], "relaxed_in": "r²SCAN", "starting_structure": "a calculated one from the Alexandria database"}, "ground_state": {"method": "r²SCAN", "program": "our DFT code", "energy_above_hull_meV_per_atom": 0, "magnetic_order": "none"}, "notes_on_the_results": {"notes": ["The band edges are HSE06's, by our DFT code, 2.7 eV apart. Aligned by the mean electrostatic potential, HSE06's valence-band top lies 0.88 eV below r²SCAN's, and its conduction-band bottom 0.23 eV above r²SCAN's, whose gap is 1.62 eV with the supercell's settings. These values leave out spin–orbit coupling, which hardly changes the ground state's gap. Unless it is said below, a deep level stays put while those edges move, so its depth changes by that edge's shift.", "The defect's levels aren't settled, since at a charge of −4 a run didn't finish or didn't settle.", "The study goes on without counting those runs of the defect, so none of the numbers below is settled. That leaves no calculated state at a charge of −4, though one there may be stable. It may lie far lower, so any formation energy below may be far too high, and any charge beyond those that were calculated is a guess. As the Fermi level rises through the gap, the defect's charge goes from +3 to +2, then 0, then −1, then −3. (+3/+2) lies 0.99 eV above the valence-band top and 1.74 eV below the conduction-band bottom. (+2/0) isn't settled: it comes out 1.23 eV above the valence-band top and 1.51 eV below the conduction-band bottom, but would move towards the trapped hole's level by as much as that one is too deep, divided by its change of charge. The crossing (+2/−1) doesn't depend on that, and lies 1.61 eV above the valence-band top. (0/−1) lies 2.36 eV above the valence-band top and 0.37 eV below the conduction-band bottom: its hole traps itself on a single O (one with 1 In neighbour). That comes from the closed shell's own orbital, counted from the band edge, which avoids the self-interaction that spreads such a carrier. This level moves with that edge, so HSE06's shift is no part of its depth. (−1/−3) lies 2.47 eV above the valence-band top and 0.27 eV below the conduction-band bottom. It takes more than one electron at once (negative U), and there the charge −2 lies 0.17 eV higher.", "At a charge of −3, with two unpaired electrons and 84% of the atoms' spin on two O, its 6 nearest O (at first 1.95 to 2.02 Å away) move by up to 0.3 Å outwards. At a charge of −1, one O atom nearby moves 2.6 Å, into the empty site, and then has 2 O at 1.40 to 1.53 Å. At a charge of +2, with three unpaired electrons and 79% of the atoms' spin on four O, one O atom nearby moves 1.6 Å, and then has 1 O at 1.27 Å, while one other O atom moves 0.9 Å, and 4 atoms have between them formed 2 O–O bonds of 1.27 to 1.33 Å. At a charge of +3, with two unpaired electrons and 72% of the atoms' spin on two O, one O atom nearby moves 1.7 Å, and then has 2 O at 1.39 to 1.52 Å, while one other O atom moves 1.3 Å, and 5 atoms have between them formed 3 O–O bonds of 1.28 to 1.52 Å. At a charge of 0 the defect has the trapped hole. 48% of its orbital is on one O, with 31% in all on three more O nearby. The first O's bond to In, of 2.87 Å, lengthens by 0.08 Å. Farther out, one O at 2.53 Å moves most, by 0.25 Å inwards.", "Formation energy, not settled: 8.96 eV with the Fermi level in mid-gap (5.51 eV at the valence-band top and 8.05 eV at the conduction-band bottom), under the conditions of growth that favour the defect most, with a chemical potential, counted from the element at 0 K, of −2.96 eV for Sb, in equilibrium with O₂ gas at 1000 K and 1 bar and solid In₂O₃ from the Materials Project. Under the conditions that favour it least, it costs 2.74 eV more.", "At a charge of +3 the defect can capture an electron from the conduction-band bottom, which frees 1.74 eV. Its luminescence isn't settled, since with the atoms held the charge of +2 didn't stay on the defect, so these numbers are only for information. The atoms then move, by 10.6 amu^½ Å in mass-weighted distance, and give 1.93 eV to phonons, which is more than that, so it gives off no light. Of that relaxation, 0.25 eV is the correction for the cell's size, mostly for the ions' polarisation beyond it. The motion and its forces are only those within the cell. By the forces that set off that motion, the phonons' mean energy is 13 meV, and so the Huang–Rhys factor is 148. The two states' parabolas cross 0.00 eV up, which is the classical barrier to capture without light. Any error in HSE06's gap passes into these energies.", "At a charge of −3 or above, the vacancy's holes can bond the anions around it in many ways. So further starting structures brought those anions together, or moved one towards the empty site. The most promising new structures, if any, were also relaxed in r²SCAN, and count where it finds them clearly lower. A still lower one isn't ruled out. That near the conduction-band bottom, and at so high a charge, (−1/−3) may not lie in the gap at all, given the error of the correction for the cell's size."], "on_the_method": {"known_error": "This sort of defect wasn't checked systematically, but donors' levels deeper than 0.1 eV were 0.4 eV from measured ones on average, and anion vacancies' 0.6 eV; formation energies were 0.5 eV off for Schottky and Frenkel pairs, nearly all in halides, and a like calculation of neutral oxygen vacancies was 0.8 eV off."}}, "run_times": {"this_property": ["Our DFT code, r²SCAN single point (12 atoms, 64 k-points): 11 s on 4 vCPUs (AMD EPYC).", "Our DFT code, HSE06 single point (12 atoms, 64 k-points): 28 s on 16 vCPUs (AMD EPYC).", "Our DFT code, r²SCAN single point with band energies (12 atoms, 126 k-points, bands at 4 k-points): 13 s on 4 vCPUs (AMD EPYC).", "Our DFT code, r²SCAN DFPT Γ-point phonons, permittivity and Born charges with their ground state (12 atoms, 96 k-points, further k-points of its own for the field's response): 83 s on 16 vCPUs (AMD EPYC).", "pydefect, finite-size charge corrections, 100 runs: 1 to 6 s each on 4 vCPUs, summing to 3.9 min.", "Its runs, timed or not, include those on the perfect crystal, and any on an element, but not those behind its hull of competing phases."]}}